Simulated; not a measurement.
{"formula": "Zr4IrGa", "space_group": "P4/mcc", "property": "magnetic moments under pressure", "method": {"name": "r²SCAN, from cells of slightly less and more volume with the shape and atoms relaxed, at 0 K", "program": "dft", "known_error": "In our tests of r²SCAN on three strongly magnetic metals, the net moment's fall with pressure was within 12% of the measured one in two of them, but three times too small in YFe₂, and in 29 crystals whose d ln m/d ln V was 1 or more, another meta-GGA found no magnetic order in half, and typically differed by a factor of two in the rest."}, "notes": ["The values leave out spin–orbit coupling."], "caution": "The crystal's structure or ground state is in some doubt; see the notes after the results.", "structure": {"cell": {"a": 6.621, "c": 5.612}, "sites": [["Zr", "8m", 0.1573, 0.3306, 0], ["Ir", "2a", 0, 0, 0.25], ["Ga", "2c", 0.5, 0.5, 0.25]], "relaxed_in": "r²SCAN", "starting_structure": "a calculated one from the Alexandria database"}, "values": {"log_moment_slope_with_log_volume": 12.5, "hydrostatic_bulk_modulus_GPa": 112}, "ground_state": {"method": "r²SCAN", "program": "dft", "energy_above_hull_meV_per_atom": 42, "magnetic_order": "antiferromagnetic", "kind_of_order_is_decided_in_this_method": false}, "notes_on_the_results": {"notes": ["With 2% less and more volume (steps of 0.02 in ln V), and the shape and atoms relaxed, in the same magnetic order, the pressure changes by +2.27 and −2.21 GPa, which is a bulk modulus of 112 GPa. Each 1% of volume changes a by 0.30% and c by 0.39%.", "The integral of the spin density's size, which is 0.24 μB per atom, changes by −31.03% when squeezed and by +19.10% when stretched, so d ln m/d ln V is 12.53.", "The remaining notes are on the crystal's structure and ground state.", "The magnetic order is undecided, since the lowest states are too close to rank with confidence. DFT often gives a metal weak moments that the real one lacks, so this one's may not be real."]}, "run_times": {"this_property": ["r²SCAN relaxation in a fixed cell, 5 runs (12 atoms, 360 k-points, spin-polarised): from 28 s (1 step) to 66 s (3 steps) on 16 vCPUs (AMD EPYC), summing to 3.8 min."]}}